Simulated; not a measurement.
{"material": "amorphous Si₇₉Al₁₆B₅ oxide", "family": "silicate glasses and oxynitrides", "design": {"base": "Si", "second": "Al", "second_percent": 16, "third": "B", "third_percent": 5, "fourth": null, "fourth_percent": 0, "nitrogen": 0}, "nominal_atomic_percent": {"Al": 5.53, "B": 1.73, "O": 65.46, "Si": 27.29}, "method": "The learned potential PET-MAD-S 1.6 cooled 6 melts of about 100 atoms (starting temperature 4200 to 4500 K) at 110 to 120 K/ps, with its pressure corrected to DFT's, to 45% of their starting temperature, and then to 300 K in a few ps. r²SCAN+rVV10 then relaxed each glass's atoms and volume at 0 K. Springs kept the hot anions from pairing. So fast a quench leaves more disorder than a real glass has, and the composition may really crystallise or unmix. VASP then calculated the cells in r²SCAN+rVV10 at one k-point, without spin. A cell counts as relaxed if no force is over 0.15 eV/Å. A learned potential proposes how the ions follow a strain or a field, and directions in which it slides are pinned. That can leave one cell's modulus a fifth too high. The moduli are Voigt's averages, an upper bound. Neighbours are counted within 1.32 times the cation's usual distance to its three nearest anions, and their means are over the cations. The mean bond length averages each kind of bond's median. The formation energy is from the elements' crystals and molecules, whose runs had their own cutoff and k-meshes, with no correction. The electrons' responses are plain r²SCAN's. The spectrum is of independent electrons on a finer mesh, with the empty bands raised by HSE06's shift. Tauc's line is fitted where α is 30,000 to 200,000 per cm, and no gap is given where it ends well below the cells' lowest transitions. The index is at 633 nm, from ε∞ in a finite field, with that spectrum's dispersion.", "check_against_measurements": {"summary": "Against measurements on dense films and bulk glasses of oxides and oxynitrides, this method's mean error, and its root-mean-square error in a change, were: density 1% low and 5% (45 cases); Young's modulus 18% low and 21% (29 cases); index 1% high and 3% (34 cases); dielectric constant κ 3% low and 37% (76 cases); Tauc gap 13% low and 23% (31 cases, and 1 with no value). Over amorphous materials of all sorts, they were 1% high and 2% for 50 bond lengths, and 1% high and 13% for 53 coordination numbers. No formation energy or thermal conductivity was compared.", "properties": {"density": {"bar": "met", "least_change_taken_as_resolved": "12%"}, "Young's modulus": {"bar": "missed, with an error in a change of 21% (23% among films), against a bar of 11% and 64% for predicting no change", "least_change_taken_as_resolved": "26%"}, "refractive index": {"bar": "missed, with an error in a change of 4.1% among films, against a bar of 3.5% and 19% for predicting no change", "least_change_taken_as_resolved": "7%"}, "dielectric constant κ": {"bar": "missed, with an error in a change of 37% (45% among films), against a bar of 15% and 90% for predicting no change", "least_change_taken_as_resolved": "57%"}, "Tauc gap": {"bar": "missed, with an error in a change of 23%, against a bar of 9% and 39% for predicting no change", "least_change_taken_as_resolved": "26%"}, "mean bond length": {"bar": "missed, with an error in a change of 2.7% among films, against a bar of 2% and 22% for predicting no change", "least_change_taken_as_resolved": "4%"}, "mean coordination number": {"bar": "missed, with an error in a change of 13% (15% among films), against a bar of 10% and 69% for predicting no change", "least_change_taken_as_resolved": "17%"}}}, "density_g_per_cm3": {"mean": 2.243, "standard_error": 0.046, "cells": 6}, "youngs_modulus_gpa": {"mean": 69.553, "standard_error": 3.673, "cells": 6}, "refractive_index": {"mean": 1.484, "standard_error": 0.01, "cells": 4}, "static_dielectric_constant": {"mean": 4.267, "standard_error": 0.081, "cells": 4}, "tauc_gap_ev": {"mean": 7.218, "standard_error": 0.044, "cells": 4}, "mean_coordination": {"mean": 3.971, "standard_error": 0.01, "cells": 6}, "mean_bond_length_angstrom": {"mean": 1.632, "standard_error": 0.001, "cells": 6}, "formation_energy_ev_per_atom": {"mean": -2.958, "standard_error": 0.003, "cells": 6}, "reuss_lower_bound_on_youngs_modulus_gpa": 58.377, "neighbours": {"Al": {"O": {"number": 4.118, "median_distance_angstrom": 1.754}}, "B": {"O": {"number": 3.0, "median_distance_angstrom": 1.373}}, "O": {"Al": {"number": 0.355, "median_distance_angstrom": 1.754}, "B": {"number": 0.076, "median_distance_angstrom": 1.373}, "Si": {"number": 1.665, "median_distance_angstrom": 1.617}}, "Si": {"O": {"number": 4.0, "median_distance_angstrom": 1.617}}}, "spectrum": {"note": "Near and below the gap it includes the defect states that so fast a quench leaves.", "photon_energy_ev": [6.2, 6.7, 7.2, 7.7, 8.2, 8.7, 9.2, 9.7, 10.2], "epsilon_2": [0.0, 0.004, 0.024, 0.071, 0.161, 0.289, 0.514, 0.753, 1.056]}, "notes_on_the_results": {"remarks": ["HSE06's highest filled and lowest empty levels at Γ, which may be a defect's, lie 6.36, 6.40, 6.48, 6.13 eV apart in the cells. It puts the six levels on each side of the gap 1.13 eV further apart, on average, than r²SCAN does.", "Tauc's line is fitted to the cells' mean r²SCAN spectrum of independent electrons, raised by that much, where α is 30,000 to 200,000 cm⁻¹. α first reaches 10,000 cm⁻¹ at 7.50 eV and 100,000 cm⁻¹ at 9.00 eV.", "The cells' own indices are 1.474, 1.474, 1.513, 1.473, and those cells' mean density is 2.274 g/cm³."]}, "run_times": ["melt and quench on the learned potential PET-MAD-S 1.6 (with VASP's single points, to correct its pressure), 6 runs (99 to 101 atoms): 4,216 to 5,061 s each on 4 vCPUs (AMD EPYC, Intel Xeon).", "r²SCAN+rVV10 relaxation in VASP, 6 runs (99 to 101 atoms): 217 to 698 s each on 16 vCPUs (AMD EPYC, Intel Xeon).", "r²SCAN response to a field in VASP, 4 runs (99 to 101 atoms): 710 to 1,793 s each on 16 vCPUs (AMD EPYC, Intel Xeon).", "r²SCAN response to a field in VASP (again, by damped steps, as the Born charges had missed their sum rule), 3 runs (99 to 101 atoms): 1,418 to 2,571 s each on 16 vCPUs (AMD EPYC, Intel Xeon).", "r²SCAN+rVV10 force constants in VASP, 4 runs (99 to 101 atoms): 235 to 645 s each on 16 vCPUs (AMD EPYC, Intel Xeon).", "r²SCAN+rVV10 elastic constants in VASP, 6 runs (99 to 101 atoms): 856 to 1,296 s each on 16 vCPUs (AMD EPYC, Intel Xeon).", "HSE06 levels in VASP, 4 runs (99 to 101 atoms): 149 to 161 s each on 16 vCPUs (AMD EPYC).", "r²SCAN optical spectrum in VASP, 4 runs (99 to 101 atoms): 301 to 607 s each on 16 vCPUs (AMD EPYC, Intel Xeon)."]}